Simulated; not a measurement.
{"formula": "K4PbCl6", "space_group": "R-3c", "property": "electric field gradients and quadrupole couplings", "method": {"name": "r²SCAN+rVV10", "program": "dft", "known_error": "In our tests on 74 crystals, 83 quadrupole couplings of various elements lay typically 10% from the measured ones, and within 25% four times in five, though small ones can be far off."}, "notes": ["The gradients are for atoms at rest. Vzz is the tensor's principal value of largest size. A coupling is the size of eQVzz/h, for the isotope's tabulated quadrupole moment Q (Stone, IAEA, INDC(NDS)-0833, 2021). A site's number counts its element's sites in the structure's order.", "Spin–orbit coupling is left out, which can move the gradients at and beside Pb. In our tests it moved some heavy elements' by next to nothing, and Bi's in Bi₂Se₃ by over half.", "We haven't compared a gradient at Pb with measurement, so the known error doesn't cover it.", "The remaining notes are on the crystal's structure and ground state.", "Without spin–orbit coupling, the gap in r²SCAN+rVV10 of a halide of Tl or Pb is typically about 10% too narrow.", "With spin–orbit coupling a gap in r²SCAN+rVV10 is usually too narrow, so it needn't be nearer the real one than the gap without."], "values": {"sites": {"K1": {"Vzz_1e21_V_per_m2": -0.87, "asymmetry": 0.0, "isotope": "39K", "quadrupole_coupling_size_MHz": 1.27, "highest_NQR_line_MHz": 0.634}, "K2": {"Vzz_1e21_V_per_m2": 0.41, "asymmetry": 0.28, "isotope": "39K", "quadrupole_coupling_size_MHz": 0.599, "highest_NQR_line_MHz": 0.303}, "Pb": {"Vzz_1e21_V_per_m2": -1.75, "asymmetry": 0.0}, "Cl": {"Vzz_1e21_V_per_m2": 3.72, "asymmetry": 0.35, "Vzz_axis": "towards a neighbouring Pb", "isotope": "35Cl", "quadrupole_coupling_size_MHz": 7.36, "highest_NQR_line_MHz": 3.75}}}, "structure": {"cell": {"a": 12.299, "c": 15.05}, "sites": [["K", "6a", 0, 0, 0.25], ["K", "18e", 0.38, 0, 0.25], ["Pb", "6b", 0, 0, 0], ["Cl", "36f", 0.0328, 0.2018, 0.3892]], "relaxed_in": "r²SCAN+rVV10", "starting_structure": "a calculated one from the Alexandria database"}, "ground_state": {"method": "r²SCAN+rVV10", "program": "dft", "energy_above_hull_meV_per_atom": 32, "magnetic_order": "none"}, "notes_on_the_results": {"notes": ["By Löwdin's projections, Cl's p orbital along the axis of Vzz holds 1.81 electrons, and the two across it 1.93 each on average. These counts move charge from anions to cations, so they compare only between sites with like neighbours, and to about 0.03 electron. In our tests an imbalance of under 0.2 electron followed the gradient poorly."]}, "run_times": {"this_property": ["r²SCAN+rVV10 single point with electric field gradients (22 atoms, 54 k-points): 13 s on 16 vCPUs (Intel Xeon).", "r²SCAN+rVV10 single point (22 atoms, 54 k-points): 22 s on 16 vCPUs (Intel Xeon).", "Together these used 9.3 vCPU-minutes."]}}